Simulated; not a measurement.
{"material": "amorphous Hf₅₅Lu₄₀Si₅ oxynitride with 50% N", "nominal_atomic_percent": {"Hf": 22.54, "Lu": 16.39, "N": 29.51, "O": 29.51, "Si": 2.05}, "how_its_cells_were_made": "The learned potential PET-MAD-S 1.6 cooled 6 melts of about 100 atoms (starting temperature 4500 K) at 98 to 300 K/ps, with its pressure corrected to DFT's, to 45% of their starting temperature, and then to 300 K in a few ps. VASP, in r²SCAN+rVV10 without spin, then relaxed each glass's atoms and volume at 0 K. Springs kept the hot anions from pairing. So fast a quench leaves more disorder than a real glass has, and the composition may really crystallise or unmix.", "cell": "Number 6 of 6. One cell's values scatter about the glass's.", "atoms_in_the_cell": {"Hf": 22, "Lu": 17, "N": 29, "O": 30, "Si": 2}, "structure": {"method": "A learned potential's quench, last relaxed in r²SCAN+rVV10 by our DFT code.", "cubic_cell_side_angstrom": 11.062, "positions_angstrom": {"Hf": [[2.97, 4.99, 0.19], [6.08, 7.75, 6.29], [7.71, 6.26, 0.69], [4.14, 2.16, 1.07], [1.86, 3.21, 3.18], [1.93, 8.52, 10.19], [8.43, 10.1, 6.34], [0.26, 6.43, 2.07], [3.75, 7.96, 2.14], [7.09, 2.92, 1.71], [4.15, 2.93, 5.64], [7.86, 8.68, 9.36], [8.91, 2.23, 6.8], [3.53, 0.12, 3.79], [7.26, 4.58, 5.05], [9.98, 3.94, 3.89], [5.0, 5.12, 2.73], [9.44, 1.09, 2.57], [4.74, 10.62, 10.14], [2.29, 6.49, 4.45], [10.35, 9.26, 0.77], [0.84, 4.26, 6.48]], "Lu": [[0.47, 9.24, 3.87], [3.11, 6.67, 7.92], [2.75, 9.77, 6.87], [1.3, 0.72, 0.9], [6.52, 10.01, 1.98], [2.88, 1.75, 8.91], [6.6, 1.32, 4.25], [8.23, 7.64, 3.96], [10.89, 10.5, 8.69], [8.33, 5.44, 8.41], [5.55, 3.67, 9.52], [11.06, 6.02, 9.85], [0.9, 1.19, 5.92], [7.87, 0.76, 10.16], [10.85, 7.75, 6.8], [5.73, 0.81, 7.46], [10.27, 3.5, 0.68]], "N": [[0.78, 10.09, 10.67], [10.8, 10.66, 2.17], [11.01, 2.6, 2.53], [4.51, 9.71, 2.75], [4.64, 1.01, 5.31], [2.7, 1.45, 2.48], [4.1, 10.75, 8.27], [3.29, 0.69, 10.91], [3.31, 4.1, 2.07], [7.57, 0.95, 6.15], [8.67, 1.89, 0.84], [8.23, 2.82, 3.58], [3.98, 8.58, 10.6], [4.58, 6.34, 0.9], [1.91, 10.62, 4.87], [4.12, 6.67, 3.66], [5.98, 1.51, 9.59], [1.79, 7.72, 2.68], [1.02, 3.02, 8.0], [7.71, 3.92, 6.99], [7.04, 9.12, 5.27], [5.83, 1.35, 2.08], [6.55, 6.39, 5.0], [1.39, 8.5, 8.23], [5.51, 3.67, 4.3], [2.17, 2.97, 5.19], [3.45, 3.4, 10.28], [10.42, 3.07, 5.63], [0.76, 5.19, 3.76]], "O": [[10.1, 7.95, 2.52], [7.36, 4.87, 10.21], [1.4, 7.94, 5.46], [9.65, 1.63, 8.74], [0.41, 7.58, 0.25], [7.03, 5.09, 2.2], [9.08, 7.05, 10.07], [7.47, 7.96, 1.91], [7.28, 10.24, 8.17], [2.1, 6.36, 9.81], [10.06, 4.07, 9.59], [9.8, 8.78, 5.18], [4.46, 2.81, 7.61], [10.7, 5.76, 7.57], [0.46, 2.1, 10.49], [1.51, 0.36, 7.75], [4.11, 8.06, 6.73], [0.92, 4.95, 0.61], [10.13, 0.3, 6.5], [9.52, 9.01, 7.91], [5.57, 3.67, 0.68], [7.99, 10.93, 3.25], [9.54, 5.45, 1.28], [9.02, 5.6, 4.41], [4.7, 6.09, 9.24], [2.5, 5.47, 6.33], [7.35, 7.31, 7.84], [6.69, 10.12, 10.88], [6.54, 7.52, 10.45], [9.19, 9.99, 10.35]], "Si": [[10.89, 2.71, 9.12], [4.94, 7.15, 10.51]]}}, "density": {"method": "The volume that VASP's r²SCAN+rVV10 gave after the learned potential's quench.", "known_error": "It was 4% from the measured density (root mean square) in 45 oxide glasses and dense films.", "g_per_cm3": 9.62}, "thermal_conductivity": {"method": "Calculated by the harmonic theory of Allen and Feldman, in r²SCAN+rVV10 without spin, by our plane-wave PAW DFT code. That relaxed the cell's atoms again at its volume, to 0.003 eV/Å, and found its force constants by perturbation theory, at 500 eV and Γ. They were interpolated to 4×4×4 wavevectors, with the long-ranged forces of the Born charges. A mode's diffusivity sums its couplings to the others by the heat flux, and we gave that sum's delta function a Gaussian's standard deviation of 1.1 meV, which is four spacings of the lower half of the modes. The modes have Bose–Einstein statistics, and the structure is frozen at every temperature. Anharmonicity, the long free paths of sound waves, any electrons' heat and a film's interfaces are left out.", "known_error": "It usually reads low, and it failed its check on films. For about 55 bulk oxide glasses at room temperature, it gave a median 0.8 of the measured value, and 0.65 to 1.1 for eight in ten. About a quarter of those were measured as diffusivities, which we multiplied by our own heat capacities. For 19 oxide and nitride films the median was 0.8 too, but that range was 0.5 to 1.6, and it predicted the changes between one laboratory's films no better than assuming none. In–Zn and In–Ga–Zn oxides read 0.45 to 0.75, and no oxide of Hf or Zr could be checked. Other temperatures are nearly unchecked, and the cold values can be much lower still, as Si₃N₄'s was at 100 K.", "cautions": ["Some of these results are doubtful; see the notes after them."], "at_300_k_w_per_m_k": 0.728, "along_x_y_and_z_at_300_k_w_per_m_k": [0.76, 0.738, 0.688], "by_temperature_w_per_m_k": {"100 K": 0.398, "150 K": 0.517, "200 K": 0.609, "250 K": 0.678, "300 K": 0.728, "400 K": 0.792, "500 K": 0.828, "600 K": 0.85}, "notes_on_the_results": {"cautions": ["In this cell, the Bragg reflections are near or over our limit for a glass, so there may be some crystalline order."]}}, "dielectric_response": {"method": "Perturbation theory in r²SCAN+rVV10 by our DFT code, on a shifted 2×2×2 mesh, with the ions' part from the harmonic modes at Γ. One soft mode can dominate that part in a cell.", "known_error": "These weren't themselves checked against measurements. In 356 oxide cells both constants were a median 2% above those of a method in VASP, whose static constant erred by about 25% against measured oxides. That one was 1.6 to 1.8 times too high for five of nine films with much La or Zr, and only 0.4 to 0.6 of the four highest measured constants, those of Nb₂O₅, SrTa₂O₆, LaLuO₃ and a bismuth borate.", "electronic_dielectric_constant": 5.42, "static_dielectric_constant": 17.5, "mean_born_charges_e": {"Hf": 4.41, "Lu": 3.67, "N": -3.09, "O": -2.55, "Si": 3.42}}, "notes_on_the_results": {"remarks": ["1 of the 6 melts showed Bragg peaks at first, and ended amorphous only when cooled again, faster."]}, "run_times": ["r²SCAN+rVV10 relaxation, perturbation theory with a field and Allen–Feldman sums in our DFT code (100 atoms): 990 s on 16 vCPUs (AMD EPYC)."]}